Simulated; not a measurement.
{"step": "CHOH* → COH* + H*", "face": "Pt(111)", "about": "Part of a network of reactions for the thermal atomic layer deposition of Pt on itself. The slab was cut from the crystal at rev-vdW-DF2's lattice (a = 3.954 Å), and is 6.8 Å thick, with its lowest 50% of atoms held. In rev-vdW-DF2's tests of this slab with Cl, CO and an adatom, a finer k-mesh than the energies' moved an energy of adsorption by up to 0.02 eV (1.5%), a wider cell (where the site was the same) by 0.03 eV (1.7%), and more held layers by 0.04 eV (2.7%), where the percentages are of those energies' mean size.", "method": "Plane-wave PAW DFT in our DFT code. rev-vdW-DF2 made the structures and vibrations, from starts that learned potentials proposed, and r²SCAN+rVV10, optB88-vdW and RPBE are single points on those structures. optB88-vdW is close kin to rev-vdW-DF2, so their agreement shows little, and RPBE has no dispersion, so it binds large fragments too weakly. A star marks what is adsorbed. Each fragment is alone in its cell on a clean face, where a film that grows is crowded and rough. Energies are electronic, with no zero-point energy unless they say so. The slab is Pt76, with its lowest 38 atoms held, in a cell of 1.29 nm² by 22.5 Å, with a dipole correction. Its k-mesh is 2×2 shifted for structures and 3×3 shifted for energies, which are extrapolated from a Gaussian smearing of 0.2 eV. Each energy had a search for lower electronic states. rev-vdW-DF2's also tested for a magnet, and the other methods have spin only where it found one. Wavenumbers are with the slab held still, so by the reduced mass the stretch of a bond to one of its atoms is too low, by up to about half where that atom is much the lighter. Reactants and products are each at their lowest found, and apart, from runs that aren't among those timed here. Atoms count as bonded within 1.22 times the sum of their covalent radii plus 0.1 Å, and hollows of different stacking aren't told apart.", "search": "The learned potential PET-MAD began 18 scans and 40 guesses with the bonds half made, and refined the lowest, which it also tried at 24 other places. Another learned potential climbed from 32 copies of the lowest tops. DFT tried 3 of the lowest paths, and a lower one may exist. Moves between sites and conformers are taken to be faster than the step. One calculator jumped between all these structures, which is the likely cause of any warning on its trajectory's energy.", "known_errors": ["Against 15 barriers of small molecules on Ru, Rh, Ir and NiAl, derived from measurements (three are those of functionals that match molecular beams, one of them RPBE), the mean absolute error was 0.41 eV (46% of the mean size) in rev-vdW-DF2, 0.50 (55%) in r²SCAN+rVV10, 0.35 (39%) in optB88-vdW and 0.16 (18%) in RPBE. On average rev-vdW-DF2 put the 7 from the gas 0.56 eV (77%) too low, the 5 splittings on the surface 0.29 eV (31%) too low and the 3 recombinations 0.28 eV (22%) too high. In rev-vdW-DF2, 29 differences between them of over 0.2 eV (0.87 on average) were 58% off, and 86% had the right sign. So rev-vdW-DF2 missed our pass mark (0.2 eV and 25%, with differences under 50% off and 85% right in sign). RPBE met it. Trends between faces are barely tested. No measured case had a halogen, a precursor or a large ligand, or was on Mo or a silicide.", "A random 162 steps were searched again on PET-MAD alone, about three times as hard and from another seed. In rev-vdW-DF2 its top was over 0.1 eV lower (about 14% of a typical barrier) in 24, and that much higher in 11. Only 10 of the lower ones were converged saddles that lead to the products, and those were at most 0.5 eV lower.", "As a test of the program alone, VASP made r²SCAN+rVV10 single points on the same structures for 1099 steps of smaller fragments without spin. Its barriers differed from our DFT code's by a mean 0.004 eV (0.6% of their mean size), and by at most 0.03."], "outcome": "The top is a saddle that was converged on DFT's forces, with a negative curvature along its mode. DFT relaxations from its two sides gave the structures before and after it. Those could stop at 0.05 eV/Å, so either may be a shelf and no true minimum.", "top_above_the_reactants_eV": {"rev-vdW-DF2": 0.5, "r²SCAN+rVV10": 0.4, "optB88-vdW": 0.6, "RPBE": 0.57, "range": "0.20 eV, 39% of their mean size (0.20 eV without RPBE)"}, "reaction_energy_eV": {"rev-vdW-DF2": -0.6, "r²SCAN+rVV10": -0.78, "optB88-vdW": -0.48, "RPBE": -0.52, "range": "0.30 eV, 50% of their mean size (0.30 eV without RPBE)", "signs": "agree"}, "rates": {"about": "By transition-state theory, at kT/h over the highest in free energy of the top and the two sides, with no tunnelling, diffusion or count of equivalent paths. Where two fragments meet, a constant is per site, and is to be multiplied by both coverages. The adsorbate's atoms vibrate harmonically on a rigid slab, with imaginary modes and those under 50 cm⁻¹ raised to that, which understates the entropy of what is loosely bound.", "°C": [200, 300, 400], "forward": {"rev-vdW-DF2_zero_point_change_to_the_top_eV": -0.13, "rev-vdW-DF2_prefactor_over_the_top_at_300_°C_per_s": "6.6e+12", "log10_rate_constant_per_s": {"rev-vdW-DF2": [8.8, 9.6, 10.1], "r²SCAN+rVV10": [9.8, 10.4, 10.8], "optB88-vdW": [7.7, 8.7, 9.3], "RPBE": [8.1, 8.9, 9.6], "range": [2.1, 1.7, 1.5], "range_without_RPBE": [2.1, 1.7, 1.5]}}, "backward": {"rev-vdW-DF2_zero_point_change_to_the_top_eV": 0.04, "rev-vdW-DF2_prefactor_over_the_top_at_300_°C_per_s": "4.1e+12", "log10_rate_constant_per_s": {"rev-vdW-DF2": [0.5, 2.6, 4.1], "r²SCAN+rVV10": [-0.4, 1.9, 3.5], "optB88-vdW": [0.7, 2.8, 4.2], "RPBE": [0.6, 2.7, 4.2], "range": [1.1, 0.9, 0.7], "range_without_RPBE": [1.1, 0.9, 0.7]}}}, "in_rev-vdW-DF2": {"apart": {"CHOH*": "C to 2 Pt", "COH*": "C to 3 Pt", "H*": "H to 3 Pt"}, "along_the_path": {"before": {"eV_against_the_top_on_the_structures_mesh": -0.48, "parting_C1–H2_Å": 1.1, "bonded": "C to 2 Pt"}, "top": {"eV_against_the_top_on_the_structures_mesh": 0.0, "parting_C1–H2_Å": 1.34, "bonded": "C to 3 Pt; H to 1 Pt"}, "after": {"eV_against_the_top_on_the_structures_mesh": -0.88, "parting_C1–H2_Å": 2.51, "bonded": "C to 3 Pt; H to 1 Pt"}}, "at_the_top": {"bonds_to_the_slab_Å": {"C1–Pt(s)": [2.03, 2.03, 2.26], "H2–Pt(s)": [1.69]}, "own_bonds_Å": {"C1–H2": 1.34, "C1–O3": 1.36, "O3–H4": 0.98}, "bader_charge_e": 0.0, "bader_charges_e": {"C1": 0.41, "H2": 0.04, "O3": -1.03, "H4": 0.58}, "work_function_eV": {"clean": 5.95, "with_it": 5.63}, "d_band_centre_of_the_bonded_atoms_when_clean_eV": -2.18, "largest_move_of_a_slab_atom_Å": 0.18, "wavenumbers_cm-1": "280i 151 267 288 392 406 588 829 1085 1201 1870 3514", "structure_Å": "C1 0.00 0.00 1.36; H2 -0.78 1.05 1.67; O3 0.22 -0.30 2.67; H4 0.83 -1.07 2.70; Pt(s) 1.57 0.29 0.11; Pt(s) -0.73 -1.42 0.11; Pt(s) -1.11 1.49 0.08"}}, "run_times": ["a search for a fragment's poses with the learned potential PET-MAD (80 atoms): 166 s on 16 vCPUs (AMD EPYC).", "a search for a step's saddles with the learned potential PET-MAD (80 atoms): 830 s on 16 vCPUs (AMD EPYC).", "rev-vdW-DF2 search for a saddle and its ends in our DFT code, with the learned potential PET-MAD choosing the steps (80 atoms): 2,923 s on 16 vCPUs (Intel Xeon).", "rev-vdW-DF2 relaxation of a slab in our DFT code (76 atoms): 85 s on 16 vCPUs (Intel Xeon).", "rev-vdW-DF2 single point on a slab in our DFT code, with a search for lower electronic states, 3 runs (76 to 80 atoms): 46 to 703 s each on 16 vCPUs (AMD EPYC, Intel Xeon).", "r²SCAN+rVV10 single point on a slab in our DFT code, with a search for lower electronic states, 2 runs (76 to 80 atoms): 208 to 212 s each on 16 vCPUs (AMD EPYC).", "optB88-vdW single point on a slab in our DFT code, with a search for lower electronic states, 2 runs (76 to 80 atoms): 71 to 96 s each on 16 vCPUs (AMD EPYC).", "RPBE single point on a slab in our DFT code, with a search for lower electronic states, 2 runs (76 to 80 atoms): 78 to 172 s each on 16 vCPUs (AMD EPYC, Intel Xeon).", "searches for saddles and their ends with a learned potential, and not DFT (80 atoms): 25 s on one shared H100.", "rev-vdW-DF2 force constants of an adsorbate by finite differences in our DFT code (80 atoms): 1,172 s on 16 vCPUs (Intel Xeon)."]}